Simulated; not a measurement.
{"formula": "Na2Cr2AsS6", "space_group": "C2/m", "property": "effective masses", "method": {"name": "r²SCAN without spin–orbit coupling or phonons, as the bare bands' conductivity masses, averaged over each edge's carriers at 300 K", "program": "The DFT code and BoltzTraP2 26.3.1", "known_error": "We have no test on magnets, whose masses depend strongly on the functional."}, "notes": ["A carrier's mass is the harmonic mean over directions.", "The distance to the next band is the least at one k-point, among the states within 0.1 eV of the edge.", "A density-of-states mass is that of one band with both spins which would hold as many carriers.", "The moments are held in their order, which a real crystal may have lost at 300 K. Another order, even of nearly the same energy, can halve or double a heavy mass.", "Coordinates of k are in the reciprocal axes of the conventional cell.", "The remaining notes are on the crystal's structure and ground state.", "r²SCAN can choose the wrong magnetic order, or give one to a crystal that really has none."], "caution": "Some of these results are doubtful; see the notes after them.", "values": {"electron_mass_mₑ": 2.3, "electron_masses_by_direction_mₑ": {"at 5° from the normal to the bc plane": 1.9, "at 5° from c": 2.6, "along b": 2.7}, "electron_density_of_states_mass_mₑ": 2.0, "effective_density_of_conduction_states_at_300_K_per_cm3": 7.2e+19, "conduction_bottom_at": "near k = (0.59, 0, −0.53)", "distance_to_the_next_conduction_band_of_its_spin_eV": 1.09, "distance_to_the_conduction_bottom_of_the_other_spin_eV": 1.46, "hole_mass_mₑ": 1.2, "hole_masses_by_direction_mₑ": {"along b": 0.68, "at 2° from a": 1.0, "at 2° from the normal to the ab plane": 20}, "hole_density_of_states_mass_mₑ": 3.4, "effective_density_of_valence_states_at_300_K_per_cm3": 1.6e+20, "valence_top_at": "near k = (0.03, 0.37, 0.07)", "distance_to_the_next_valence_band_of_its_spin_eV": 0.78, "distance_to_the_valence_top_of_the_other_spin_eV": 0.59}, "structure": {"cell": {"a": 6.125, "b": 10.652, "c": 6.918, "beta": 106.73}, "sites": [["Na", "4g", 0, 0.1641, 0], ["Cr", "4h", 0, 0.3327, 0.5], ["As", "2c", 0, 0, 0.5], ["S", "4i", 0.2758, 0, 0.3022], ["S", "8j", 0.234, 0.1708, 0.6973]], "relaxed_in": "r²SCAN", "starting_structure": "a calculated one from the Alexandria database"}, "ground_state": {"method": "r²SCAN", "program": "dft", "energy_above_hull_meV_per_atom": 9, "magnetic_order": "ferromagnetic", "kind_of_order_is_decided_in_this_method": false}, "notes_on_the_results": {"notes": ["The real crystal may be a metal, without these band edges.", "The remaining notes are on the crystal's structure and ground state.", "The magnetic order is undecided, since the lowest states are too close to rank with confidence.", "Without a U, the gap in r²SCAN of a compound with moments on an open d shell can be several times too narrow."]}, "run_times": {"this_property": ["r²SCAN single point with band energies, 6 runs (11 atoms, 192 k-points, spin-polarised): from 15 s (bands at 2 k-points) to 52 s (bands at 277 k-points) on 16 vCPUs (Intel Xeon), summing to 2.7 min.", "BoltzTraP2, band interpolation and Boltzmann transport (11 atoms, 2 bands, 575 irreducible k-points): 6 s on 4 vCPUs (AMD EPYC).", "Together these used 44 vCPU-minutes."]}}